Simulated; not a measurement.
{"formula": "Ca3Al2Si3O12", "space_group": "Ia-3d", "property": "point defect", "of": {"defect": "Ca vacancy"}, "method": {"name": "HSE06 supercell at one k-point, with the atoms held where r²SCAN left them after a search in PBEsol, and corrected for its size", "program": "VASP 6.6.1, with our DFT code for the band gap and the permittivities, and pydefect 0.10.1 for the correction", "known_error": "This sort of defect wasn't checked systematically, but donors' levels deeper than 0.1 eV were 0.3 eV from measured ones on average, and anion vacancies' 0.5 eV; it binds localised holes less deeply than our study in r²SCAN, by up to 2 eV in the widest gaps."}, "notes": ["At a charge of 0 or above, the vacancy's holes can bond the anions around it in many ways. So further starting structures brought those anions together, or moved one towards the empty site. The most promising new structures, if any, were also relaxed in r²SCAN, and count where it finds them clearly lower. A still lower one isn't ruled out.", "The remaining notes are on the crystal's structure and ground state.", "The gap in r²SCAN is typically 20 to 30% too narrow, by our tests."], "caution": "Some of these results are doubtful; see the notes after them.", "values": {"host_band_gap_eV": 7.07, "stable_charges": [0, -1, -2], "further_charges_may_be_stable": true, "transition_levels": [{"charges": "0/-1", "above_valence_band_eV": null, "below_conduction_band_eV": null}, {"charges": "-1/-2", "above_valence_band_eV": 1.62, "below_conduction_band_eV": 5.44}]}, "structure": {"cell": {"a": 11.846}, "sites": [["Ca", "24c", 0.125, 0, 0.25], ["Al", "16a", 0, 0, 0], ["Si", "24d", 0.375, 0, 0.25], ["O", "96h", 0.0383, 0.0451, 0.6512]], "relaxed_in": "r²SCAN", "starting_structure": "a measured one from the Crystallography Open Database"}, "ground_state": {"method": "r²SCAN", "program": "our DFT code", "energy_above_hull_meV_per_atom": 0, "magnetic_order": "none"}, "notes_on_the_results": {"notes": ["Charges from +2 to −2 were calculated, in a supercell of 80 atoms whose images lie 10.3 Å apart. There, at one mean-value k-point, away from Γ, VASP relaxed 40 defect structures with PBEsol, and then, with r²SCAN, the best at each charge that the defect held. A relaxation stops, often at its first step in the second functional, once it is predicted to gain under 4 meV more in the first or 8 meV in the second, and that gain is counted. One that runs out of steps may have up to 50 meV left. The size correction (after Kumagai and Oba) uses a static permittivity of 8.6.", "VASP then ran HSE06 on two of the defect's structures and on the perfect cell, with the atoms held. Those are the states that were stable in r²SCAN or might become so, and the hybrid hasn't tested any other charge. The valence-band top is the perfect cell's highest level, moved by r²SCAN's step from its k-point to the true top, and the gap of 7.1 eV is HSE06's by our DFT code.", "As the Fermi level rises through the gap, the defect's charge goes from 0 to −1, then −2. (0/−1) isn't settled: at a charge of 0, a further hole may well be held like the one before it, but this method can't show by how much. (−1/−2) lies 1.62 eV above the valence-band top and 5.44 eV below the conduction-band bottom. It isn't known whether the defect can turn positive.", "Counting from the valence-band top, the study from r²SCAN's energies, in the same gap, has (0/−1) not settled; (−1/−2) at 2.47 eV. That study's energy at a charge of −1 isn't plain r²SCAN's, whose self-interaction tends to spread a carrier. The trapped hole's energy is taken from its orbital, as calculated in the same structure without that carrier.", "At a charge of −2, its 8 nearest O (at first 2.32 to 2.49 Å away) move about 0.05 Å outwards. At a charge of −1, with one unpaired electron and 66% of the atoms' spin on one O, its 8 nearest O (at first 2.32 to 2.49 Å away) move about 0.05 Å outwards.", "With self-interaction taken out, the study in r²SCAN traps a hole 2.47 eV from the valence-band top, at a charge of −1. Methods can differ by half an eV or more on such a carrier, even on one structure.", "HSE06 often makes so wide a gap too narrow, by a few tenths of an eV or, in the widest, by over 2 eV, so levels may lie further from one edge or both than is given, and one just inside the true gap may be missed."]}, "run_times": {"this_property": ["Our DFT code, r²SCAN single point (80 atoms, 3×3×3 k-mesh): 8 s on 16 vCPUs (AMD EPYC).", "Our DFT code, HSE06 single point (80 atoms, 2×2×2 k-mesh): 2.9 min on 16 vCPUs (AMD EPYC).", "Our DFT code, r²SCAN single point with band energies (80 atoms, 3×3×3 k-mesh, bands at 4 k-points): 12 s on 16 vCPUs (AMD EPYC).", "Our DFT code, r²SCAN DFPT Γ-point phonons, permittivity and Born charges with their ground state (80 atoms, 3×3×3 k-mesh, further k-points of its own for the field's response): 9.0 min on 16 vCPUs (Intel Xeon).", "pydefect, finite-size charge corrections, 46 runs: 2 to 4 s each on 4 vCPUs, summing to 1.9 min.", "Its runs, timed or not, include those on the perfect crystal, and the semilocal search for the defect's structures."]}}